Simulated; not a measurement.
{"formula": "C12H14I2N2O8", "space_group": "P-1", "property": "band gap", "method": {"name": "HSE06, without phonons or spin–orbit coupling, but for the values that name the coupling", "program": "dft", "known_error": "In our tests on crystals of molecules or rare-gas atoms, HSE06's gap was 2 to 4.6 eV narrower than our G₀W₀'s and 3.8 narrower than one measured band gap, though 0.3 above one edge of absorption."}, "notes": ["The change that spin–orbit coupling makes to the gap is from HSE06 made self-consistent with it.", "Coordinates of k are in the reciprocal axes of the conventional cell."], "structure": {"cell": {"a": 6.217, "b": 6.847, "c": 9.927, "alpha": 100.7, "beta": 94.93, "gamma": 97.18}, "sites": [["C", "2i", 0.0603, 0.257, 0.0519], ["C", "2i", 0.048, 0.6089, 0.5303], ["C", "2i", 0.1323, 0.6765, 0.9105], ["C", "2i", 0.1804, 0.2787, 0.2908], ["C", "2i", 0.1627, 0.6346, 0.7732], ["C", "2i", 0.2178, 0.2353, 0.1541], ["H", "2i", 0.0272, 0.2889, 0.5246], ["H", "2i", 0.0885, 0.2239, 0.9444], ["H", "2i", 0.2234, 0.633, 0.5264], ["H", "2i", 0.26, 0.6569, 0.9861], ["H", "2i", 0.2955, 0.2653, 0.3757], ["H", "2i", 0.3061, 0.58, 0.7349], ["H", "2i", 0.3696, 0.1838, 0.1281], ["O", "2i", 0.1834, 0.7888, 0.2731], ["O", "2i", 0.406, 0.9428, 0.6348], ["O", "2i", 0.4354, 0.2721, 0.8681], ["O", "2i", 0.4495, 0.3587, 0.5964], ["N", "2i", 0.0085, 0.6581, 0.676], ["I", "2i", 0.4722, 0.8061, 0.2951]], "relaxed_in": "r²SCAN+rVV10", "starting_structure": "a measured one from the Crystallography Open Database"}, "values": {"band_gap_eV": 4.62, "gap_type": "indirect", "valence_top_at": "zone-boundary point k = (0.5, −0.5, 0)", "conduction_bottom_at": "zone-boundary point k = (0, 0.5, 0)", "least_direct_gap_eV": 4.68, "least_direct_gap_at": "zone-boundary point k = (0, 0.5, 0)", "band_gap_with_spin_orbit_eV": 4.63, "least_direct_gap_with_spin_orbit_eV": 4.68}, "ground_state": {"method": "r²SCAN+rVV10", "program": "dft", "energy_above_hull_meV_per_atom": 579, "band_gap_eV": 3.64, "band_gap_with_spin_orbit_eV": 3.64, "magnetic_order": "none"}, "notes_on_the_results": {"notes": ["The remaining notes are on the crystal's structure and ground state.", "Its volume ends 7% smaller than in the measured structure from which it began. The calculation leaves out thermal and zero-point expansion."]}, "run_times": {"this_property": ["HSE06 single point with band energies, 2 runs (38 atoms, 12 k-points): 18 s (bands at 1 k-point) and 28 s (bands at 6 k-points) on 16 vCPUs (Intel Xeon).", "HSE06+SOC single point with band energies (38 atoms, 12 k-points, bands at 1 k-point): 88 s on 32 vCPUs (Intel Xeon).", "Together these used 59 vCPU-minutes."]}}